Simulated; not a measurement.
{"formula": "RuIr3O8", "space_group": "Immm", "property": "thermal expansion", "method": {"name": "the quasi-harmonic approximation to first order (Grüneisen's relation), by finite displacements in r²SCAN", "program": "The DFT code for the forces and stresses, with our own scripts for the phonons and their sums", "known_error": "In our test of r²SCAN on 24 metals, mostly elements, the mean coefficient near 300 K was typically 10% from the measured one, and nine in ten were within 27%, while along an axis r²SCAN and PBEsol differed by up to 7 × 10⁻⁶/K in seven metals, and by 17 in a layered one."}, "notes": ["The phonons are frozen waves at one special wavevector, in a supercell of 24 atoms, with the crystal pulled and pushed by up to 0.8%.", "The wavevectors were chosen by the learned potential PET-OMat, which gives 4.4 × 10⁻⁶/K for the mean coefficient, on a structure that the potential relaxed and DFT didn't. In our tests such a set typically missed a denser one's mean coefficient by 1%, and one time in ten by 4%, and an axis by three times as much.", "The modes and the stiffness are kept as at 0 K, so above 300 K a real crystal's coefficient usually rises further than these do.", "The full quasi-harmonic approximation, which lets the crystal soften as it swells and here, as a simplification, takes each frequency as a straight line in the strain, is no surer than the first order.", "In our test, a finer set of wavevectors typically moved the Grüneisen parameter of a group of modes by under 0.1, but by up to 0.4, and its mean frequency by up to 6%.", "The listed modes are at the volume of 0 K, and their Grüneisen parameters are for pressure from all sides. A single mode's is less sure than a group's, above all at a low frequency.", "In a metal the axes are much less sure than their mean.", "Left out are defects, melting and other changes of phase, and any anharmonicity beyond the modes' shift with strain.", "The spins are held in their order of 0 K at every temperature, so the change of volume as that order is lost, as in Invar, is left out too, as is their heat capacity.", "Heat's excitation of an ion's low-lying d or f levels isn't calculated, so where such levels are unequally filled the axes can be far off.", "In our test of r²SCAN on magnetic metals, the mean coefficient was 1% too high for Fe, 18% too high for Co, 19% too low for Ni (against values from memory), and 2.4 times the measured one for Cr, which is near its Néel point.", "A mean coefficient is over the directions, and at one temperature unless a range is named. The bulk moduli are Reuss's bound. Those at 0 and 300 K are the static lattice's at those temperatures' volumes, so they have only the softening that comes from swelling. The modes are grouped by frequency, and their Grüneisen parameters are weighted by heat capacity. Those, the thermal pressures and any compliances are at the volume of 0 K with zero-point motion, and the mean coefficient is the thermal pressure over three times the modulus there.", "Wavevectors q are in the reciprocal axes of the conventional cell.", "The values leave out spin–orbit coupling.", "The remaining notes are on the crystal's structure and ground state.", "Without a U, r²SCAN can turn an insulating oxide or halide with moments into a metal.", "The magnetic orders were compared without spin–orbit coupling, which is strong on Ru, and can change which is lowest.", "r²SCAN can give a metal moments that are too large, or that the real one lacks, and can choose the wrong order."], "values": {"mean_linear_expansion_at_300_K_1e-6_per_K": 3.6, "expansion_by_axis_at_300_K_1e-6_per_K": {"a": 2.1, "b": 4.7, "c": 4.1}, "thermal_pressure_by_axis_at_300_K_MPa_per_K": {"a": 3.0, "b": 3.2, "c": 2.8}, "compliances_at_0_K_per_TPa": {"S11": 2.0, "S22": 2.16, "S33": 2.26, "S12": -0.66, "S13": -0.68, "S23": -0.06}, "mean_linear_expansion_by_temperature_1e-6_per_K": {"100 K": 0.9, "200 K": 2.4, "300 K": 3.6, "400 K": 4.4, "500 K": 4.9, "700 K": 5.4, "1000 K": 5.7, "1300 K": 5.9}, "mean_linear_expansion_from_300_to_1000_K_1e-6_per_K": 5.1, "fully_quasi_harmonic_expansion_at_300_K_1e-6_per_K": 3.7, "mean_gruneisen_parameter_at_300_K": 1.09, "mean_frequency_by_third_of_the_modes_cm-1": {"lowest": 191, "middle": 434, "highest": 674}, "gruneisen_parameter_by_third_of_the_modes": {"lowest": 1.0, "middle": 0.7, "highest": 1.9}, "part_of_mean_expansion_by_third_of_the_modes_1e-6_per_K": {"lowest": 1.5, "middle": 0.8, "highest": 1.3}, "thermal_pressure_at_300_K_MPa_per_K": 3.0, "zero_point_swelling_percent_of_volume": 0.64, "volume_at_300_K_Å3_per_atom": 10.65, "density_at_300_K_g_per_cm3": 10.47, "static_bulk_modulus_GPa": 283, "bulk_modulus_at_0_K_GPa": 276, "bulk_modulus_at_300_K_GPa": 274, "heat_capacity_at_constant_pressure_at_300_K_J_per_K_mol_atoms": 17.7, "specific_heat_at_300_K_J_per_g_K": 0.263, "electrons_part_of_heat_capacity_J_per_K_mol_atoms": 0.3, "calculated_wavevectors": [{"at": "q = (1/2, 1/2, 0)", "modes_as_cm-1_and_gruneisen_parameter": [[108, 0.1], [117, 0.1], [143, 1.1], [150, 1.2], [178, 1.09], [197, 1.09], [207, 1.34], [210, 1.39], [226, 1.27], [228, 1.2], [250, 1.24], [272, 1.26], [309, -0.1], [312, 0.15], [359, 0.36], [363, 0.24], [375, 0.27], [381, 0.79], [400, 0.49], [410, 0.52], [559, 1.87], [567, 1.65], [582, 1.71], [588, 1.75], [597, 1.49], [608, 1.35], [646, 1.52], [649, 2.3], [661, 1.59], [669, 2.06], [675, 2.16], [682, 2.21], [713, 1.91], [726, 1.95], [726, 2.01], [741, 2.14]]}]}, "structure": {"cell": {"a": 6.301, "b": 6.342, "c": 6.346}, "sites": [["Ru", "2a", 0, 0, 0], ["Ir", "2b", 0, 0.5, 0.5], ["Ir", "4f", 0.2509, 0.5, 0], ["O", "4i", 0, 0, 0.3077], ["O", "4j", 0.5, 0, 0.3081], ["O", "8n", 0.2493, 0.1918, 0]], "relaxed_in": "r²SCAN", "starting_structure": "an ordered model of a disordered alloy, made by putting other elements into a structure from the Materials Project or the Crystallography Open Database and relaxing it with the learned potential PET-OMat"}, "ground_state": {"method": "r²SCAN", "program": "dft", "energy_above_hull_meV_per_atom": 0, "magnetic_order": "ferromagnetic"}, "notes_on_the_results": {"notes": ["Modes with a negative Grüneisen parameter cancel under 1% of what the rest adds to the mean coefficient.", "In DFT the crystal has no imaginary mode at the wavevectors that were calculated for these numbers, near the volume that zero-point motion gives it. The electrons are smeared by 0.25 eV, which can hide an instability that comes from states near the Fermi level. The crystal is stable throughout the zone in the learned potential PET-OMat, on a structure that the potential relaxed and DFT didn't.", "A separate calculation of its harmonic spectrum, by frozen waves, found no imaginary mode at its own wavevectors."]}, "run_times": {"this_property": ["The learned potential PET-OMat, relaxation, and quasi-harmonic phonons in supercells (12-atom unit cell): 95 s on 4 vCPUs (Intel Xeon).", "r²SCAN single point, 92 runs (spin-polarised): from 14 s (12 atoms, 500 k-points) to 1.8 min (24 atoms, 108 k-points) on 16 vCPUs (AMD EPYC), summing to 81 min.", "Together these used 22 vCPU-hours."]}}